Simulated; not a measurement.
{"step": "(Cp)* + O* → cyclo[CCHCHCHCH]* + OH*", "abbreviations": {"Cp": "cyclopentadienyl, C5H5"}, "face": "Ir(111)", "about": "Part of a network of reactions for the thermal atomic layer deposition of Ir on itself. The slab was cut from the crystal at rev-vdW-DF2's lattice (a = 3.859 Å), and is 11.1 Å thick, with its lowest 67% of atoms held. In rev-vdW-DF2's tests of this slab with Cl, CO and an adatom, a finer k-mesh than the energies' moved an energy of adsorption by up to 0.02 eV (1.0%), a wider cell (where the site was the same) by 0.05 eV (2.3%), and more held layers by 0.06 eV (2.9%), where the percentages are of those energies' mean size.", "method": "Plane-wave PAW DFT in our DFT code. rev-vdW-DF2 made the structures and vibrations, from starts that learned potentials proposed, and r²SCAN+rVV10, optB88-vdW and RPBE are single points on those structures. optB88-vdW is close kin to rev-vdW-DF2, so their agreement shows little, and RPBE has no dispersion, so it binds large fragments too weakly. A star marks what is adsorbed. Each fragment is alone in its cell on a clean face, where a film that grows is crowded and rough. Energies are electronic, with no zero-point energy unless they say so. The slab is Ir96, with its lowest 64 atoms held, in a cell of 1.03 nm² by 27.5 Å, with a dipole correction. Its k-mesh is 2×2 shifted for structures and 3×3 shifted for energies, which are extrapolated from a Gaussian smearing of 0.2 eV. Each energy had a search for lower electronic states. rev-vdW-DF2's also tested for a magnet, and the other methods have spin only where it found one. Wavenumbers are with the slab held still, so by the reduced mass the stretch of a bond to one of its atoms is too low, by up to about half where that atom is much the lighter. Reactants and products are each at their lowest found, and apart, from runs that aren't among those timed here. Atoms count as bonded within 1.22 times the sum of their covalent radii plus 0.1 Å, and hollows of different stacking aren't told apart.", "search": "The learned potential PET-MAD began 18 scans and 40 guesses with the bonds half made, and refined the lowest, which it also tried at 24 other places. Another learned potential climbed from 32 copies of the lowest tops. DFT tried 4 of the lowest paths, and a lower one may exist. Moves between sites and conformers are taken to be faster than the step. One calculator jumped between all these structures, which is the likely cause of any warning on its trajectory's energy.", "known_errors": ["Against 15 barriers of small molecules on Ru, Rh, Ir and NiAl, derived from measurements (three are those of functionals that match molecular beams, one of them RPBE), the mean absolute error was 0.41 eV (46% of the mean size) in rev-vdW-DF2, 0.50 (55%) in r²SCAN+rVV10, 0.35 (39%) in optB88-vdW and 0.16 (18%) in RPBE. On average rev-vdW-DF2 put the 7 from the gas 0.56 eV (77%) too low, the 5 splittings on the surface 0.29 eV (31%) too low and the 3 recombinations 0.28 eV (22%) too high. In rev-vdW-DF2, 29 differences between them of over 0.2 eV (0.87 on average) were 58% off, and 86% had the right sign. So rev-vdW-DF2 missed our pass mark (0.2 eV and 25%, with differences under 50% off and 85% right in sign). RPBE met it. Trends between faces are barely tested. No measured case had a halogen, a precursor or a large ligand, or was on Mo or a silicide.", "A random 162 steps were searched again on PET-MAD alone, about three times as hard and from another seed. In rev-vdW-DF2 its top was over 0.1 eV lower (about 14% of a typical barrier) in 24, and that much higher in 11. Only 10 of the lower ones were converged saddles that lead to the products, and those were at most 0.5 eV lower.", "As a test of the program alone, VASP made r²SCAN+rVV10 single points on the same structures for 1099 steps of smaller fragments without spin. Its barriers differed from our DFT code's by a mean 0.004 eV (0.6% of their mean size), and by at most 0.03."], "outcome": "The top is a saddle that was converged on DFT's forces, with a negative curvature along its mode. DFT relaxations from its two sides gave the structures before and after it. Those could stop at 0.05 eV/Å, so either may be a shelf and no true minimum.", "top_above_the_reactants_eV": {"rev-vdW-DF2": 1.69, "r²SCAN+rVV10": 1.81, "optB88-vdW": 1.71, "RPBE": 1.71, "range": "0.12 eV, 7% of their mean size (0.12 eV without RPBE)"}, "reaction_energy_eV": {"rev-vdW-DF2": 0.86, "r²SCAN+rVV10": 0.85, "optB88-vdW": 0.92, "RPBE": 0.88, "range": "0.07 eV, 8% of their mean size (0.07 eV without RPBE)", "signs": "agree"}, "rates": {"about": "By transition-state theory, at kT/h over the highest in free energy of the top and the two sides, with no tunnelling, diffusion or count of equivalent paths. Where two fragments meet, a constant is per site, and is to be multiplied by both coverages. The adsorbate's atoms vibrate harmonically on a rigid slab, with imaginary modes and those under 50 cm⁻¹ raised to that, which understates the entropy of what is loosely bound.", "°C": [200, 300, 400], "forward": {"rev-vdW-DF2_zero_point_change_to_the_top_eV": -0.16, "rev-vdW-DF2_prefactor_over_the_top_at_300_°C_per_s": "1.2e+13", "log10_rate_constant_per_s": {"rev-vdW-DF2": [-3.2, -0.3, 1.8], "r²SCAN+rVV10": [-4.5, -1.3, 0.9], "optB88-vdW": [-3.4, -0.5, 1.6], "RPBE": [-3.5, -0.5, 1.5], "range": [1.3, 1.0, 0.9], "range_without_RPBE": [1.3, 1.0, 0.9]}}, "backward": {"rev-vdW-DF2_zero_point_change_to_the_top_eV": -0.12, "rev-vdW-DF2_prefactor_over_the_top_at_300_°C_per_s": "7.4e+12", "log10_rate_constant_per_s": {"rev-vdW-DF2": [5.4, 6.7, 7.6], "r²SCAN+rVV10": [4.0, 5.5, 6.6], "optB88-vdW": [5.7, 7.0, 7.9], "RPBE": [5.3, 6.6, 7.6], "range": [1.7, 1.5, 1.3], "range_without_RPBE": [1.7, 1.5, 1.3]}}}, "in_rev-vdW-DF2": {"apart": {"(Cp)*": "C to 1 Ir (×5)", "O*": "O to 3 Ir", "cyclo[CCHCHCHCH]*": "C to 2 Ir; C to 1 Ir (×4)", "OH*": "O to 2 Ir"}, "along_the_path": {"before": {"eV_against_the_top_on_the_structures_mesh": -1.69, "parting_C3–H4_Å": 1.1, "forming_H4–O11_Å": 3.05, "bonded": "C to 1 Ir (×5); O to 3 Ir"}, "top": {"eV_against_the_top_on_the_structures_mesh": 0.0, "parting_C3–H4_Å": 1.52, "forming_H4–O11_Å": 1.18, "bonded": "C to 1 Ir (×5); O to 2 Ir"}, "after": {"eV_against_the_top_on_the_structures_mesh": -0.39, "parting_C3–H4_Å": 2.48, "forming_H4–O11_Å": 0.98, "bonded": "C to 1 Ir (×5); O to 2 Ir"}}, "at_the_top": {"bonds_to_the_slab_Å": {"C1–Ir(s)": [2.29], "C3–Ir(s)": [2.07], "C5–Ir(s)": [2.29], "C7–Ir(s)": [2.2], "C9–Ir(s)": [2.2], "O11–Ir(s)": [2.09, 2.09]}, "own_bonds_Å": {"C1–C3": 1.48, "C3–C5": 1.48, "C5–C7": 1.44, "C1–C9": 1.44, "C7–C9": 1.49, "H4–O11": 1.18}, "bader_charge_e": -0.72, "bader_charges_e": {"C1": -0.09, "C3": -0.27, "C5": -0.09, "C7": -0.08, "C9": -0.08, "O11": -0.88}, "work_function_eV": {"clean": 5.75, "with_it": 4.98}, "d_band_centre_of_the_bonded_atoms_when_clean_eV": -2.13, "largest_move_of_a_slab_atom_Å": 0.2, "wavenumbers_cm-1": "1236i 135 149 158 279 336 355 379 444 479 580 618 753 775 813 819 864 891 932 976 983 1036 1084 1218 1242 1275 1296 1308 1334 3059 3062 3084 3093", "structure_Å": "C1 0.00 0.00 2.16; H2 -0.98 -0.36 2.48; C3 1.17 -0.89 1.99; H4 1.17 -2.41 2.02; C5 2.34 0.00 2.16; H6 3.32 -0.36 2.48; C7 1.91 1.37 2.28; H8 2.49 2.15 2.78; C9 0.42 1.37 2.28; H10 -0.15 2.15 2.78; O11 1.17 -3.54 1.68; Ir(s) -0.24 1.14 0.19; Ir(s) 1.15 -1.20 -0.06; Ir(s) 2.56 1.13 0.19; Ir(s) -0.19 -3.61 0.09; Ir(s) 2.52 -3.61 0.09"}}, "run_times": ["a search for a fragment's poses with the learned potential PET-MAD (106 atoms): 569 s on 16 vCPUs (AMD EPYC).", "a search for a step's saddles with the learned potential PET-MAD (107 atoms): 1,769 s on 16 vCPUs (AMD EPYC).", "rev-vdW-DF2 search for a saddle and its ends in our DFT code, with the learned potential PET-MAD choosing the steps, 2 runs (107 atoms): 682 to 1,397 s each on 16 vCPUs (AMD EPYC).", "rev-vdW-DF2 relaxation of a slab in our DFT code (96 atoms): 58 s on 16 vCPUs (AMD EPYC).", "rev-vdW-DF2 single point on a slab in our DFT code, with a search for lower electronic states, 3 runs (96 to 107 atoms): 30 to 789 s each on 16 vCPUs (AMD EPYC).", "r²SCAN+rVV10 single point on a slab in our DFT code, with a search for lower electronic states, 2 runs (96 to 107 atoms): 206 to 323 s each on 16 vCPUs (AMD EPYC).", "optB88-vdW single point on a slab in our DFT code, with a search for lower electronic states, 2 runs (96 to 107 atoms): 52 to 109 s each on 16 vCPUs (AMD EPYC).", "RPBE single point on a slab in our DFT code, with a search for lower electronic states, 2 runs (96 to 107 atoms): 39 to 103 s each on 16 vCPUs (AMD EPYC).", "searches for saddles and their ends with a learned potential, and not DFT (107 atoms): 14 s on one shared H100.", "rev-vdW-DF2 force constants of an adsorbate by finite differences in our DFT code, 2 runs (107 atoms): 955 to 1,113 s each on 16 vCPUs (AMD EPYC)."]}